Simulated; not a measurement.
{"formula": "Li2GeSiS4", "space_group": "Pmn2_1", "property": "band gap", "method": {"name": "HSE06, without phonons or spin–orbit coupling, but for the values that name the coupling", "program": "dft", "known_error": "In our tests on 150 semiconductors to which it gave 1 to 4 eV, HSE06 missed the measured gap by 0.3 eV on average, and was up to about 1 eV too narrow in ionic ones."}, "notes": ["Coordinates of k are in the reciprocal axes of the conventional cell."], "values": {"band_gap_eV": 2.46, "gap_type": "indirect", "valence_top_at": "zone-boundary point k = (0.5, 0.5, 0.5)", "conduction_bottom_at": "zone-boundary point k = (0, 0.5, 0)", "least_direct_gap_eV": 2.86, "least_direct_gap_at": "zone-boundary point k = (0.5, 0.5, 0.5)", "band_gap_with_spin_orbit_eV": 2.46}, "structure": {"cell": {"a": 8.799, "b": 6.378, "c": 5.806}, "sites": [["Li", "4b", 0.2469, 0.1842, 0], ["Ge", "2a", 0, 0.7151, 0.0104], ["Si", "2a", 0, 0.3431, 0.4819], ["S", "2a", 0, 0.3528, 0.1088], ["S", "2a", 0, 0.6645, 0.5949], ["S", "4b", 0.2028, 0.1926, 0.5815]], "relaxed_in": "r²SCAN", "starting_structure": "a calculated one from the Alexandria database"}, "ground_state": {"method": "r²SCAN", "program": "dft", "energy_above_hull_meV_per_atom": 33, "band_gap_eV": 2.0, "magnetic_order": "none"}, "notes_on_the_results": {"notes": ["Spin–orbit coupling doesn't change the gap in r²SCAN on this structure, and so is taken not to change HSE06's."]}, "run_times": {"this_property": ["HSE06 single point with band energies (16 atoms, 36 k-points, bands at 8 k-points): 44 s on 16 vCPUs (Intel Xeon).", "r²SCAN+SOC single point with band energies (16 atoms, 36 k-points, with a search for the band edges over many further k-points): 1.8 min on 16 vCPUs (Intel Xeon).", "Together these used 41 vCPU-minutes.", "Of these, the runs added for a study of the band edges with spin–orbit coupling (methods run: r²SCAN+SOC) used 29 vCPU-minutes.", "A calculation may also rest on runs that weren't added for it."]}}